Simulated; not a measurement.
{"material": "TaPd₂ on SiGe(110)", "family": "metallic compounds on silicon and germanium", "design": {"semiconductor": "SiGe", "face": "(110)", "contact": "TaPd2"}, "name": "TaPd₂ on SiGe(110)", "semiconductor": "SiGe", "semiconductor_face": "(110)", "contact": "TaPd2", "contact_structure": "relaxed from COD 1523675", "contact_space_group": "Immm", "spin": "none, so any magnetic order is left out", "terminating_element": null, "segregated_element": null, "method": "Periodic cells of alternating semiconductor and contact, each with two interfaces and its own orientation of the contact, which takes the strain. The learned potential PET-MAD chose each cell's endings and arrangement. Our DFT code then relaxed all but the semiconductor's middle in r²SCAN (PAW, 480 eV). A barrier joins r²SCAN's Fermi level to the bulk's HSE06 band edges through the electrostatic potential in that middle, with spin–orbit coupling in the valence edge. It and the interface energy are means of the cell's two interfaces. The interface energy is against the bulk semiconductor and the strained contact, whose strain energy is the learned potential's, at the chemical potentials given, which are in the middle of any range that is left free, and against the pure element for any added atoms. That with no reservoir has each cell at the potentials that favour it least, of those that the two crystals allow. A relaxation has settled once its forces are under 0.12 eV/Å and the next step promises under 0.03 eV, or once they are under 0.35 eV/Å and two steps have gained under 0.03 eV.", "check_against_measurements": {"summary": "This method failed its comparison with measurements on such contacts. Against published barriers of 12 compound contacts on Si and Ge, half of them sputtered nitrides and most with one reading, it was 0.30 eV off (root mean square). The difference between two contacts was 0.36 eV off, which is worse than the 0.26 eV of predicting none, and had the right sign in only 7 of 18 pairs that differ by 0.2 eV or more. Three of the nitrides, including the worst miss, had an amorphous layer at the interface, which the calculation lacks, but it fails without them too. SiGe and interface energies are unchecked. So these values are this method's, and aren't known to be a real contact's.", "properties": {}}, "notes": ["every interface is clean and at 0 K; the search lets the outer 3 to 4 Å of each crystal mix, which for a reactive metal can take up most or all of the contact, as that may be only 11 Å thick", "the search is short and can miss the lowest arrangement, and the barriers have no image lowering or band bending", "the k-mesh is shifted to leave out the zone's centre, so states at a band's very edge aren't sampled; a negative barrier means that the Fermi level lies in the band, and its size is rough", "VASP supplied the band edges' small steps from the k-mesh to the true extrema, and the spin–orbit shift", "SiGe is an ordered crystal, which stands for the alloy with equal parts"], "caution": "Some of these results are doubtful; see the notes after them.", "electron_barrier_eV": 0.75, "hole_barrier_eV": 0.29, "hse06_band_gap_eV": 1.03, "interface_energy_J_per_m2": 0.23, "interface_energy_with_no_reservoir_J_per_m2": 0.85, "values_are": "means over the cells", "cells_without_a_result": 0, "barrier_standard_error_eV": 0.08, "barrier_standard_error_is": "from the difference between a cell's two interfaces", "chemical_potentials_against_the_elements_eV": {"Si": 0.01, "Ge": 0.01, "Ta": -0.7, "Pd": -0.34}, "cells": [{"contact_face": "(001)", "contact_strains_percent": [2.3, -3.8], "area_angstrom2": 43.5, "formula": "Ge23Pd34Si26Ta12", "electron_barrier_eV": 0.77, "hole_barrier_eV": 0.26, "interface_energy_J_per_m2": 0.14, "rough_electron_barriers_at_the_semiconductors_upper_and_lower_faces_from_the_field_in_its_middle_eV": [0.94, 0.61], "k_mesh": [4, 4, 1], "largest_force_eV_per_angstrom": 0.106, "relaxation_settled": true, "thickest_mixed_layer_angstrom": 2.5, "contact_atoms": 46, "contact_atoms_over_3.6_angstrom_from_the_semiconductors": 26, "structure_from_the_learned_potential": {"lattice_angstrom": [[3.921, 5.545, 0.0], [-3.921, 5.545, 0.0], [-0.971, 1.492, 39.23]], "species": ["Ta", "Ta", "Ta", "Ta", "Pd", "Pd", "Pd", "Pd", "Ge", "Pd", "Pd", "Pd", "Si", "Si", "Pd", "Pd", "Ge", "Si", "Si", "Ge", "Si", "Si", "Ge", "Ge", "Si", "Si", "Ge", "Ge", "Si", "Si", "Ge", "Ge", "Si", "Si", "Ge", "Ge", "Si", "Si", "Ge", "Ge", "Si", "Si", "Ge", "Ge", "Si", "Si", "Ge", "Ge", "Si", "Si", "Ge", "Ge", "Si", "Ge", "Si", "Ge", "Ge", "Si", "Pd", "Pd", "Ge", "Si", "Si", "Pd", "Pd", "Pd", "Si", "Pd", "Pd", "Pd", "Pd", "Ta", "Ta", "Ta", "Ta", "Pd", "Pd", "Pd", "Pd", "Pd", "Pd", "Pd", "Pd", "Ta", "Ta", "Ta", "Ta", "Pd", "Pd", "Pd", "Pd", "Pd", "Pd", "Pd", "Pd"], "cartesian_positions_angstrom": [[-1.753, 8.2, -15.758], [-1.749, 2.676, -15.692], [2.154, 5.413, -15.668], [-1.743, 5.461, -15.666], [0.134, 1.272, -14.304], [0.216, 9.592, -14.282], [0.28, 6.839, -14.307], [0.203, 4.024, -14.25], [-1.669, 8.073, -13.071], [-1.663, 5.516, -12.867], [2.127, 5.426, -12.786], [1.953, 8.323, -12.343], [0.312, 10.024, -11.893], [0.068, 4.091, -11.807], [0.392, 1.62, -11.54], [2.335, 3.494, -10.762], [1.918, 7.105, -10.082], [0.084, 5.501, -9.902], [3.726, 5.481, -9.749], [-1.945, 6.75, -9.65], [1.974, 8.316, -7.96], [1.95, 2.753, -7.83], [0.014, 4.165, -7.88], [0.001, 9.662, -7.78], [-3.927, 5.555, -5.865], [0.008, 5.539, -5.903], [-1.957, 6.916, -5.857], [1.962, 6.955, -5.932], [-1.96, 8.317, -3.921], [-1.96, 2.772, -3.921], [0.0, 9.703, -3.921], [0.0, 4.158, -3.921], [0.0, 0.0, -1.96], [0.0, 5.545, -1.96], [-1.96, 6.931, -1.96], [1.96, 6.931, -1.96], [-1.96, 8.317, 0.0], [-1.96, 2.772, 0.0], [0.0, 9.703, 0.0], [0.0, 4.158, 0.0], [-3.921, 5.545, 1.96], [0.0, 5.545, 1.96], [-1.96, 6.931, 1.96], [1.96, 6.931, 1.96], [1.96, 2.772, 3.921], [-1.96, 2.772, 3.921], [0.0, 9.703, 3.921], [0.0, 4.158, 3.921], [-3.873, 5.51, 5.896], [-0.045, 5.562, 5.909], [-1.976, 6.999, 5.94], [1.978, 6.84, 5.804], [-1.861, 2.726, 7.671], [0.046, 9.56, 7.805], [1.84, 2.861, 7.942], [-0.08, 4.348, 7.996], [2.621, 6.98, 9.634], [-3.123, 5.289, 9.69], [1.239, 2.017, 10.109], [-0.787, 5.305, 10.259], [-0.577, 8.064, 11.153], [2.82, 5.164, 11.281], [-0.852, 3.162, 11.276], [1.354, 6.927, 12.014], [-2.803, 4.358, 12.039], [1.166, 3.911, 12.243], [-2.713, 6.863, 12.592], [-0.761, 5.531, 13.637], [3.146, 5.535, 13.678], [-0.691, 8.28, 13.703], [-0.818, 2.758, 13.711], [1.193, 4.129, 15.108], [1.183, 6.896, 15.103], [-2.715, 4.18, 15.108], [-2.721, 6.951, 15.193], [-0.75, 5.538, 16.492], [-0.733, 8.322, 16.5], [3.146, 5.539, 16.488], [-0.792, 2.772, 16.499], [-2.722, 6.932, 17.946], [1.197, 4.149, 17.918], [1.198, 6.924, 17.928], [-2.721, 4.167, 17.923], [-0.77, 2.764, 19.328], [-0.763, 5.539, 19.326], [-0.756, 8.315, 19.323], [3.157, 5.541, 19.328], [-2.72, 6.935, 20.735], [1.198, 4.155, 20.713], [1.197, 6.92, 20.73], [-2.721, 4.161, 20.726], [-0.782, 2.765, 22.147], [-0.774, 5.547, 22.163], [-0.742, 8.315, 22.142], [3.172, 5.55, 22.16]]}, "structure_relaxed_in_r2scan": {"lattice_angstrom": [[3.921, 5.545, 0.0], [-3.921, 5.545, 0.0], [-0.986, 1.466, 39.244]], "species": ["Ta", "Ta", "Ta", "Ta", "Pd", "Pd", "Pd", "Pd", "Ge", "Pd", "Pd", "Pd", "Si", "Si", "Pd", "Pd", "Ge", "Si", "Si", "Ge", "Si", "Si", "Ge", "Ge", "Si", "Si", "Ge", "Ge", "Si", "Si", "Ge", "Ge", "Si", "Si", "Ge", "Ge", "Si", "Si", "Ge", "Ge", "Si", "Si", "Ge", "Ge", "Si", "Si", "Ge", "Ge", "Si", "Si", "Ge", "Ge", "Si", "Ge", "Si", "Ge", "Ge", "Si", "Pd", "Pd", "Ge", "Si", "Si", "Pd", "Pd", "Pd", "Si", "Pd", "Pd", "Pd", "Pd", "Ta", "Ta", "Ta", "Ta", "Pd", "Pd", "Pd", "Pd", "Pd", "Pd", "Pd", "Pd", "Ta", "Ta", "Ta", "Ta", "Pd", "Pd", "Pd", "Pd", "Pd", "Pd", "Pd", "Pd"], "cartesian_positions_angstrom": [[-1.746, 8.224, -15.765], [-1.728, 2.683, -15.706], [2.163, 5.468, -15.679], [-1.742, 5.442, -15.687], [0.138, 1.294, -14.279], [0.238, 9.612, -14.29], [0.268, 6.861, -14.289], [0.204, 4.059, -14.259], [-1.681, 8.093, -13.022], [-1.665, 5.515, -12.841], [2.13, 5.412, -12.781], [1.94, 8.312, -12.33], [0.3, 10.009, -11.904], [0.063, 4.078, -11.829], [0.362, 1.592, -11.511], [2.339, 3.5, -10.712], [1.916, 7.11, -10.071], [0.068, 5.51, -9.917], [3.742, 5.468, -9.725], [-1.965, 6.737, -9.602], [1.984, 8.308, -7.939], [1.946, 2.756, -7.778], [0.012, 4.173, -7.874], [0.005, 9.644, -7.752], [-3.931, 5.548, -5.856], [0.008, 5.536, -5.895], [-1.964, 6.904, -5.846], [1.96, 6.951, -5.923], [-1.96, 8.317, -3.921], [-1.96, 2.772, -3.921], [0.0, 9.703, -3.921], [0.0, 4.158, -3.921], [0.0, 0.0, -1.96], [0.0, 5.545, -1.96], [-1.96, 6.931, -1.96], [1.96, 6.931, -1.96], [-1.96, 8.317, 0.0], [-1.96, 2.772, 0.0], [0.0, 9.703, 0.0], [0.0, 4.158, 0.0], [-3.921, 5.545, 1.96], [0.0, 5.545, 1.96], [-1.96, 6.931, 1.96], [1.96, 6.931, 1.96], [1.96, 2.772, 3.921], [-1.96, 2.772, 3.921], [0.0, 9.703, 3.921], [0.0, 4.158, 3.921], [-3.87, 5.516, 5.871], [-0.04, 5.564, 5.893], [-1.968, 6.996, 5.929], [1.979, 6.832, 5.791], [-1.846, 2.713, 7.66], [0.07, 9.576, 7.786], [1.875, 2.866, 7.922], [-0.068, 4.322, 7.972], [2.668, 6.961, 9.617], [-2.997, 5.331, 9.618], [1.247, 2.06, 10.1], [-0.696, 5.312, 10.223], [-0.599, 8.079, 11.185], [2.754, 5.167, 11.24], [-0.869, 3.176, 11.275], [1.355, 6.957, 12.0], [-2.853, 4.449, 11.893], [1.123, 3.956, 12.253], [-2.732, 6.933, 12.615], [-0.835, 5.535, 13.638], [3.141, 5.55, 13.666], [-0.679, 8.286, 13.697], [-0.854, 2.788, 13.724], [1.186, 4.138, 15.117], [1.165, 6.88, 15.089], [-2.725, 4.155, 15.145], [-2.734, 6.96, 15.219], [-0.764, 5.533, 16.483], [-0.747, 8.308, 16.502], [3.136, 5.535, 16.481], [-0.804, 2.768, 16.5], [-2.736, 6.929, 17.957], [1.187, 4.142, 17.927], [1.189, 6.919, 17.933], [-2.736, 4.158, 17.936], [-0.777, 2.764, 19.337], [-0.773, 5.541, 19.329], [-0.768, 8.31, 19.338], [3.148, 5.538, 19.336], [-2.731, 6.928, 20.745], [1.185, 4.151, 20.724], [1.188, 6.924, 20.737], [-2.728, 4.154, 20.739], [-0.77, 2.759, 22.169], [-0.777, 5.546, 22.17], [-0.768, 8.316, 22.164], [3.154, 5.544, 22.172]]}}, {"contact_face": "(001)", "contact_strains_percent": [2.3, -3.8], "area_angstrom2": 65.2, "formula": "Ge35Pd51Si39Ta18", "electron_barrier_eV": 0.72, "hole_barrier_eV": 0.31, "interface_energy_J_per_m2": 0.19, "rough_electron_barriers_at_the_semiconductors_upper_and_lower_faces_from_the_field_in_its_middle_eV": [0.88, 0.57], "depth_of_the_deepest_atom_whose_bonding_differs_from_the_bulks_angstrom": 3.9, "k_mesh": [4, 4, 1], "largest_force_eV_per_angstrom": 0.081, "relaxation_settled": true, "thickest_mixed_layer_angstrom": 4.0, "contact_atoms": 69, "contact_atoms_over_3.6_angstrom_from_the_semiconductors": 36, "structure_from_the_learned_potential": {"lattice_angstrom": [[3.921, 5.545, 0.0], [-7.841, 5.545, 0.0], [0.079, -1.042, 39.502]], "species": ["Ta", "Ta", "Ta", "Ta", "Ta", "Ta", "Pd", "Pd", "Pd", "Pd", "Pd", "Pd", "Pd", "Pd", "Pd", "Pd", "Si", "Pd", "Si", "Pd", "Ge", "Si", "Si", "Pd", "Ge", "Si", "Si", "Si", "Ge", "Ge", "Si", "Si", "Ge", "Ge", "Ge", "Si", "Si", "Si", "Si", "Ge", "Ge", "Ge", "Si", "Si", "Si", "Ge", "Ge", "Ge", "Si", "Si", "Si", "Ge", "Ge", "Ge", "Si", "Si", "Si", "Ge", "Ge", "Ge", "Si", "Si", "Si", "Ge", "Ge", "Ge", "Si", "Si", "Si", "Ge", "Ge", "Ge", "Si", "Si", "Si", "Ge", "Ge", "Ge", "Ge", "Ge", "Ge", "Si", "Si", "Si", "Pd", "Ge", "Si", "Ge", "Pd", "Pd", "Pd", "Pd", "Pd", "Si", "Si", "Pd", "Pd", "Si", "Ge", "Si", "Ge", "Pd", "Pd", "Pd", "Pd", "Pd", "Pd", "Ta", "Ta", "Ta", "Ta", "Ta", "Ta", "Pd", "Pd", "Pd", "Pd", "Pd", "Pd", "Pd", "Pd", "Pd", "Pd", "Pd", "Pd", "Ta", "Ta", "Ta", "Ta", "Ta", "Ta", "Pd", "Pd", "Pd", "Pd", "Pd", "Pd", "Pd", "Pd", "Pd", "Pd", "Pd", "Pd"], "cartesian_positions_angstrom": [[-1.835, 8.189, -15.898], [-0.517, 4.452, -15.801], [-4.499, 7.266, -15.833], [-7.054, 6.262, -15.772], [-3.097, 3.528, -15.846], [2.087, 5.353, -15.75], [-2.522, 5.937, -14.622], [-1.142, 2.113, -14.431], [-5.062, 4.849, -14.418], [-3.749, 9.504, -14.377], [1.428, 3.044, -14.361], [0.092, 6.827, -14.356], [-2.764, 3.772, -12.999], [-4.367, 7.126, -12.988], [2.111, 5.347, -12.962], [-7.039, 6.306, -12.76], [-1.551, 5.905, -12.585], [-2.007, 8.296, -12.283], [-1.316, 2.026, -12.002], [-0.157, 4.077, -11.97], [-4.658, 4.792, -11.908], [-3.898, 9.649, -11.849], [1.87, 2.876, -11.768], [0.307, 7.04, -11.549], [-1.919, 7.014, -9.946], [-0.067, 5.309, -9.889], [-3.841, 11.014, -9.866], [-3.956, 5.71, -9.802], [-5.928, 7.051, -9.724], [1.978, 6.718, -9.674], [-1.93, 8.317, -7.909], [-1.978, 2.738, -7.871], [-3.906, 4.18, -7.915], [-3.883, 9.691, -7.842], [-0.036, 4.127, -7.804], [1.954, 2.823, -7.763], [-3.906, 5.529, -5.908], [-7.835, 5.541, -5.889], [-0.017, 5.554, -5.878], [-1.958, 6.949, -5.91], [-5.869, 6.918, -5.861], [1.955, 6.928, -5.882], [-1.96, 8.317, -3.921], [-5.881, 8.317, -3.921], [-1.96, 2.772, -3.921], [-3.921, 4.158, -3.921], [-3.921, 9.703, -3.921], [0.0, 4.158, -3.921], [-3.921, 5.545, -1.96], [0.0, 0.0, -1.96], [0.0, 5.545, -1.96], [-1.96, 6.931, -1.96], [-5.881, 6.931, -1.96], [1.96, 6.931, -1.96], [-1.96, 8.317, 0.0], [-5.881, 8.317, 0.0], [-1.96, 2.772, 0.0], [-3.921, 4.158, 0.0], [-3.921, 9.703, 0.0], [0.0, 4.158, 0.0], [-3.921, 5.545, 1.96], [-7.841, 5.545, 1.96], [0.0, 5.545, 1.96], [-1.96, 6.931, 1.96], [-5.881, 6.931, 1.96], [1.96, 6.931, 1.96], [-1.96, 8.317, 3.921], [1.96, 2.772, 3.921], [-1.96, 2.772, 3.921], [-3.921, 4.158, 3.921], [-3.921, 9.703, 3.921], [0.0, 4.158, 3.921], [-3.888, 5.603, 5.827], [-7.841, 5.525, 5.928], [-0.036, 5.537, 5.881], [-1.943, 7.01, 5.954], [-5.877, 6.928, 5.903], [1.936, 6.877, 5.845], [-3.852, 4.207, 7.738], [-4.001, 9.689, 7.907], [-0.025, 4.026, 7.758], [-1.987, 2.666, 7.826], [-1.9, 8.394, 8.034], [-5.932, 8.151, 8.008], [-0.157, 1.026, 8.749], [-3.488, 5.892, 9.566], [-0.081, 5.195, 9.824], [1.589, 7.039, 9.966], [2.263, 4.566, 10.207], [-2.682, 9.916, 10.205], [-5.616, 7.051, 10.079], [-1.391, 7.305, 10.094], [-1.86, 4.774, 11.264], [-4.182, 8.472, 11.332], [-4.48, 4.065, 11.288], [0.836, 7.939, 12.146], [-4.181, 6.251, 12.36], [1.972, 4.426, 12.571], [-6.715, 5.479, 12.471], [-0.837, 3.208, 12.793], [-1.611, 7.022, 12.651], [1.395, 2.26, 13.625], [0.217, 5.6, 13.814], [2.85, 6.464, 13.703], [-3.756, 8.614, 13.738], [-4.984, 3.877, 13.758], [-2.42, 4.793, 13.937], [-3.019, 2.422, 15.181], [-4.397, 6.25, 15.19], [-6.945, 5.277, 15.263], [-1.765, 7.131, 15.322], [2.179, 4.33, 15.367], [-0.467, 3.394, 15.396], [-4.992, 3.893, 16.592], [-1.091, 1.084, 16.639], [-3.701, 8.516, 16.628], [-2.429, 4.808, 16.655], [0.199, 5.735, 16.659], [-6.318, 7.563, 16.629], [-1.749, 7.131, 18.086], [2.165, 4.332, 18.102], [-4.366, 6.208, 18.054], [-3.051, 2.487, 18.051], [-0.445, 3.408, 18.115], [-6.97, 5.262, 18.074], [-2.411, 4.805, 19.454], [-6.331, 7.566, 19.483], [-5.006, 3.888, 19.452], [0.2, 5.719, 19.486], [-1.102, 1.09, 19.482], [-3.709, 8.506, 19.472], [-1.748, 7.132, 20.864], [2.163, 4.329, 20.892], [-4.369, 6.21, 20.858], [-3.057, 2.483, 20.858], [-0.447, 3.404, 20.896], [-6.973, 5.262, 20.88], [-2.408, 4.814, 22.22], [-6.341, 7.569, 22.319], [-5.007, 3.899, 22.285], [0.217, 5.72, 22.318], [-1.09, 1.076, 22.305], [-3.722, 8.512, 22.299]]}, "structure_relaxed_in_r2scan": {"lattice_angstrom": [[3.921, 5.545, 0.0], [-7.841, 5.545, 0.0], [0.092, -1.053, 39.508]], "species": ["Ta", "Ta", "Ta", "Ta", "Ta", "Ta", "Pd", "Pd", "Pd", "Pd", "Pd", "Pd", "Pd", "Pd", "Pd", "Pd", "Si", "Pd", "Si", "Pd", "Ge", "Si", "Si", "Pd", "Ge", "Si", "Si", "Si", "Ge", "Ge", "Si", "Si", "Ge", "Ge", "Ge", "Si", "Si", "Si", "Si", "Ge", "Ge", "Ge", "Si", "Si", "Si", "Ge", "Ge", "Ge", "Si", "Si", "Si", "Ge", "Ge", "Ge", "Si", "Si", "Si", "Ge", "Ge", "Ge", "Si", "Si", "Si", "Ge", "Ge", "Ge", "Si", "Si", "Si", "Ge", "Ge", "Ge", "Si", "Si", "Si", "Ge", "Ge", "Ge", "Ge", "Ge", "Ge", "Si", "Si", "Si", "Pd", "Ge", "Si", "Ge", "Pd", "Pd", "Pd", "Pd", "Pd", "Si", "Si", "Pd", "Pd", "Si", "Ge", "Si", "Ge", "Pd", "Pd", "Pd", "Pd", "Pd", "Pd", "Ta", "Ta", "Ta", "Ta", "Ta", "Ta", "Pd", "Pd", "Pd", "Pd", "Pd", "Pd", "Pd", "Pd", "Pd", "Pd", "Pd", "Pd", "Ta", "Ta", "Ta", "Ta", "Ta", "Ta", "Pd", "Pd", "Pd", "Pd", "Pd", "Pd", "Pd", "Pd", "Pd", "Pd", "Pd", "Pd"], "cartesian_positions_angstrom": [[-1.854, 8.199, -15.91], [-0.517, 4.466, -15.824], [-4.492, 7.252, -15.833], [-7.049, 6.274, -15.789], [-3.093, 3.558, -15.836], [2.069, 5.383, -15.772], [-2.519, 5.963, -14.608], [-1.144, 2.11, -14.442], [-5.05, 4.827, -14.386], [-3.752, 9.513, -14.368], [1.418, 3.056, -14.361], [0.112, 6.857, -14.358], [-2.712, 3.783, -13.009], [-4.383, 7.135, -12.987], [2.07, 5.345, -12.959], [-7.061, 6.322, -12.79], [-1.414, 5.891, -12.65], [-2.01, 8.254, -12.293], [-1.31, 2.014, -12.025], [-0.153, 4.048, -11.901], [-4.631, 4.744, -11.902], [-3.888, 9.658, -11.849], [1.881, 2.865, -11.756], [0.341, 7.098, -11.523], [-1.927, 7.006, -9.933], [-0.082, 5.324, -9.859], [-3.85, 10.998, -9.835], [-3.955, 5.685, -9.791], [-5.926, 7.03, -9.721], [1.971, 6.713, -9.645], [-1.94, 8.308, -7.889], [-1.977, 2.751, -7.837], [-3.92, 4.17, -7.895], [-3.888, 9.686, -7.823], [-0.036, 4.136, -7.78], [1.947, 2.818, -7.762], [-3.911, 5.533, -5.901], [-7.839, 5.547, -5.878], [-0.019, 5.556, -5.865], [-1.961, 6.943, -5.902], [-5.874, 6.918, -5.859], [1.95, 6.924, -5.872], [-1.96, 8.317, -3.921], [-5.881, 8.317, -3.921], [-1.96, 2.772, -3.921], [-3.921, 4.158, -3.921], [-3.921, 9.703, -3.921], [0.0, 4.158, -3.921], [-3.921, 5.545, -1.96], [0.0, 0.0, -1.96], [0.0, 5.545, -1.96], [-1.96, 6.931, -1.96], [-5.881, 6.931, -1.96], [1.96, 6.931, -1.96], [-1.96, 8.317, 0.0], [-5.881, 8.317, 0.0], [-1.96, 2.772, 0.0], [-3.921, 4.158, 0.0], [-3.921, 9.703, 0.0], [0.0, 4.158, 0.0], [-3.921, 5.545, 1.96], [-7.841, 5.545, 1.96], [0.0, 5.545, 1.96], [-1.96, 6.931, 1.96], [-5.881, 6.931, 1.96], [1.96, 6.931, 1.96], [-1.96, 8.317, 3.921], [1.96, 2.772, 3.921], [-1.96, 2.772, 3.921], [-3.921, 4.158, 3.921], [-3.921, 9.703, 3.921], [0.0, 4.158, 3.921], [-3.896, 5.608, 5.824], [-7.84, 5.534, 5.905], [-0.03, 5.531, 5.876], [-1.95, 7.006, 5.952], [-5.881, 6.93, 5.895], [1.936, 6.884, 5.849], [-3.887, 4.208, 7.741], [-4.009, 9.691, 7.878], [-0.018, 4.032, 7.774], [-1.99, 2.703, 7.812], [-1.925, 8.371, 8.015], [-5.922, 8.135, 8.015], [-0.189, 1.031, 8.721], [-3.561, 5.924, 9.563], [-0.053, 5.171, 9.848], [1.526, 7.017, 9.898], [2.305, 4.553, 10.212], [-2.636, 9.906, 10.17], [-5.689, 7.09, 10.134], [-1.415, 7.291, 10.102], [-1.879, 4.756, 11.232], [-4.12, 8.456, 11.294], [-4.466, 4.059, 11.262], [0.827, 7.909, 12.102], [-4.145, 6.269, 12.345], [2.046, 4.456, 12.548], [-6.662, 5.515, 12.442], [-0.896, 3.19, 12.738], [-1.568, 6.993, 12.646], [1.314, 2.349, 13.571], [0.265, 5.573, 13.805], [2.857, 6.456, 13.692], [-3.797, 8.608, 13.75], [-4.981, 3.866, 13.738], [-2.389, 4.793, 13.944], [-3.026, 2.425, 15.196], [-4.403, 6.24, 15.193], [-6.938, 5.26, 15.249], [-1.756, 7.116, 15.328], [2.187, 4.329, 15.388], [-0.482, 3.394, 15.395], [-4.996, 3.887, 16.581], [-1.088, 1.071, 16.63], [-3.704, 8.505, 16.616], [-2.43, 4.81, 16.658], [0.2, 5.718, 16.659], [-6.33, 7.559, 16.605], [-1.752, 7.124, 18.081], [2.164, 4.32, 18.103], [-4.374, 6.204, 18.054], [-3.055, 2.477, 18.05], [-0.448, 3.398, 18.109], [-6.976, 5.251, 18.064], [-2.41, 4.805, 19.46], [-6.335, 7.556, 19.491], [-5.005, 3.891, 19.457], [0.203, 5.715, 19.5], [-1.1, 1.086, 19.492], [-3.708, 8.497, 19.475], [-1.752, 7.131, 20.869], [2.163, 4.322, 20.891], [-4.379, 6.202, 20.861], [-3.057, 2.481, 20.864], [-0.44, 3.402, 20.899], [-6.975, 5.248, 20.878], [-2.402, 4.812, 22.229], [-6.338, 7.554, 22.332], [-5.005, 3.885, 22.307], [0.215, 5.728, 22.336], [-1.087, 1.078, 22.31], [-3.726, 8.507, 22.319]]}}, {"contact_face": "(001)", "contact_strains_percent": [2.8, -4.2], "area_angstrom2": 87.0, "formula": "Ge49Pd64Si51Ta24", "electron_barrier_eV": 0.74, "hole_barrier_eV": 0.29, "interface_energy_J_per_m2": 0.36, "rough_electron_barriers_at_the_semiconductors_upper_and_lower_faces_from_the_field_in_its_middle_eV": [0.63, 0.85], "depth_of_the_deepest_atom_whose_bonding_differs_from_the_bulks_angstrom": 3.8, "k_mesh": [4, 2, 1], "largest_force_eV_per_angstrom": 0.078, "relaxation_settled": true, "thickest_mixed_layer_angstrom": 4.8, "contact_atoms": 88, "contact_atoms_over_3.6_angstrom_from_the_semiconductors": 47, "structure_from_the_learned_potential": {"lattice_angstrom": [[-7.841, 0.0, 0.0], [-3.921, -11.089, 0.0], [4.121, 4.079, 39.053]], "species": ["Ta", "Ta", "Ta", "Ta", "Ta", "Ta", "Ta", "Ta", "Si", "Ge", "Pd", "Pd", "Pd", "Pd", "Pd", "Pd", "Si", "Si", "Si", "Pd", "Pd", "Pd", "Pd", "Si", "Ge", "Pd", "Pd", "Pd", "Pd", "Si", "Pd", "Ge", "Si", "Ge", "Ge", "Ge", "Pd", "Si", "Si", "Ge", "Si", "Si", "Ge", "Ge", "Ge", "Si", "Si", "Si", "Si", "Ge", "Ge", "Ge", "Ge", "Si", "Si", "Si", "Si", "Ge", "Ge", "Ge", "Ge", "Si", "Si", "Si", "Si", "Ge", "Ge", "Ge", "Ge", "Si", "Si", "Si", "Si", "Ge", "Ge", "Ge", "Ge", "Si", "Si", "Si", "Si", "Ge", "Ge", "Ge", "Ge", "Si", "Si", "Si", "Si", "Ge", "Ge", "Ge", "Ge", "Si", "Si", "Si", "Si", "Ge", "Ge", "Ge", "Ge", "Si", "Ge", "Si", "Ge", "Ge", "Si", "Si", "Ge", "Si", "Ge", "Ge", "Si", "Ge", "Si", "Ge", "Si", "Ge", "Ge", "Ge", "Si", "Si", "Si", "Si", "Pd", "Pd", "Pd", "Pd", "Pd", "Pd", "Pd", "Pd", "Pd", "Pd", "Pd", "Pd", "Pd", "Pd", "Pd", "Pd", "Ta", "Ta", "Ta", "Ta", "Ta", "Ta", "Ta", "Ta", "Pd", "Pd", "Pd", "Pd", "Pd", "Pd", "Pd", "Pd", "Pd", "Pd", "Pd", "Pd", "Pd", "Pd", "Pd", "Pd", "Ta", "Ta", "Ta", "Ta", "Ta", "Ta", "Ta", "Ta", "Pd", "Pd", "Pd", "Pd", "Pd", "Pd", "Pd", "Pd", "Pd", "Pd", "Pd", "Pd", "Pd", "Pd", "Pd", "Pd"], "cartesian_positions_angstrom": [[-4.708, -9.881, -14.972], [-3.242, -2.923, -15.018], [-4.238, -0.247, -14.997], [-7.692, -1.665, -14.995], [-2.323, -5.76, -14.929], [-9.164, -8.544, -14.91], [-5.675, -7.072, -14.814], [-6.615, -4.372, -14.76], [-5.466, -2.274, -13.718], [-7.05, -9.494, -13.532], [-1.929, -0.855, -13.49], [-3.46, -7.944, -13.394], [-10.314, -10.753, -13.463], [-9.032, -3.755, -13.41], [-7.929, -6.357, -13.288], [-3.991, -4.342, -12.931], [-4.495, -10.093, -12.295], [-5.832, -5.617, -12.297], [-2.3, -6.056, -12.256], [-5.882, -8.027, -12.026], [-8.97, -8.626, -12.055], [-7.334, -2.001, -12.11], [-4.271, -1.319, -11.962], [-7.802, -4.41, -11.343], [-1.948, -1.485, -11.07], [-4.09, -6.389, -10.641], [-5.6, -3.671, -10.531], [-2.268, -3.893, -10.663], [-8.786, -6.455, -10.295], [-5.995, -1.251, -10.254], [-0.2, 0.029, -10.119], [-7.341, -8.604, -10.117], [-4.745, -8.695, -9.972], [-10.044, -9.379, -9.908], [-3.87, -0.005, -9.763], [-3.911, -4.551, -8.955], [-7.857, -4.203, -8.861], [-2.033, -3.025, -8.071], [-5.828, -2.931, -8.078], [-7.882, -1.446, -8.062], [-5.876, -8.198, -7.862], [-9.775, -8.207, -7.786], [-3.902, -6.816, -7.761], [-7.847, -6.74, -7.908], [-3.871, -1.432, -7.751], [-7.837, -5.483, -5.86], [-3.927, -5.473, -5.785], [-3.913, 0.017, -5.869], [0.004, -0.099, -5.983], [-9.825, -9.719, -5.899], [-5.848, -9.71, -5.943], [-5.878, -4.112, -5.894], [-1.964, -4.128, -5.885], [-5.881, -2.772, -3.921], [-1.96, -2.772, -3.921], [-5.881, -8.317, -3.921], [-9.802, -8.317, -3.921], [-7.841, -6.931, -3.921], [-3.921, -6.931, -3.921], [-3.921, -1.386, -3.921], [-7.841, -1.386, -3.921], [-3.921, 0.0, -1.96], [0.0, 0.0, -1.96], [-3.921, -5.545, -1.96], [-7.841, -5.545, -1.96], [-5.881, -4.158, -1.96], [-1.96, -4.158, -1.96], [-5.881, -9.703, -1.96], [-9.802, -9.703, -1.96], [-5.881, -8.317, 0.0], [-9.802, -8.317, 0.0], [-1.96, -2.772, 0.0], [-5.881, -2.772, 0.0], [-3.921, -1.386, 0.0], [-7.841, -1.386, 0.0], [-3.921, -6.931, 0.0], [-7.841, -6.931, 0.0], [-3.921, -5.545, 1.96], [-7.841, -5.545, 1.96], [0.0, 0.0, 1.96], [-3.921, 0.0, 1.96], [-5.881, -9.703, 1.96], [-9.802, -9.703, 1.96], [-1.96, -4.158, 1.96], [-5.881, -4.158, 1.96], [-1.96, -2.772, 3.921], [-5.881, -2.772, 3.921], [-9.802, -8.317, 3.921], [-5.881, -8.317, 3.921], [-3.921, -6.931, 3.921], [-7.841, -6.931, 3.921], [-7.841, -1.386, 3.921], [-3.921, -1.386, 3.921], [-0.014, -0.022, 5.868], [-3.916, -0.019, 5.914], [-7.848, -5.527, 5.891], [-3.918, -5.544, 5.911], [-1.97, -4.141, 5.919], [-5.868, -4.166, 5.876], [-9.813, -9.729, 5.853], [-5.878, -9.702, 5.877], [-9.858, -8.233, 7.71], [-7.841, -1.477, 7.774], [-5.855, -8.254, 7.793], [-7.858, -6.963, 7.82], [-3.918, -1.432, 7.891], [-5.871, -2.807, 7.854], [-1.964, -2.849, 7.968], [-3.936, -6.828, 7.956], [-7.782, 0.019, 9.597], [-5.818, -9.745, 9.627], [-9.797, -9.563, 9.656], [-7.845, -11.014, 9.779], [-5.928, -4.251, 9.766], [-7.843, -5.723, 9.869], [-1.954, -4.228, 10.022], [-3.925, -5.652, 10.163], [-3.778, -2.263, 11.602], [-6.348, -6.722, 11.651], [-8.116, -1.082, 11.692], [-9.667, -8.11, 11.683], [-7.116, -3.554, 11.797], [-5.31, -9.068, 11.867], [-8.631, -10.778, 12.001], [-3.887, -7.022, 12.172], [-8.627, -5.954, 12.305], [-1.578, -3.137, 12.287], [-4.999, -4.409, 12.595], [-10.945, -10.017, 12.674], [-2.43, -0.18, 12.746], [-5.934, -1.673, 12.797], [-7.556, -8.662, 12.797], [-6.25, -6.483, 14.168], [-2.732, -5.079, 14.183], [-7.323, -3.852, 14.178], [-3.63, -2.314, 14.221], [-9.834, -7.93, 14.214], [-5.182, -9.146, 14.271], [-8.192, -1.041, 14.302], [-8.704, -10.715, 14.347], [-4.994, -4.385, 15.545], [-8.474, -5.922, 15.606], [-5.967, -1.772, 15.666], [-7.491, -8.579, 15.657], [-2.528, -0.197, 15.676], [-4.065, -7.086, 15.658], [-1.562, -3.073, 15.677], [-10.91, -10.031, 15.692], [-9.728, -7.939, 17.022], [-6.25, -6.479, 17.027], [-2.797, -5.088, 17.026], [-8.186, -1.0, 17.062], [-8.693, -10.706, 17.079], [-5.231, -9.223, 17.045], [-7.23, -3.804, 17.019], [-3.737, -2.32, 17.05], [-7.476, -8.585, 18.46], [-4.035, -7.154, 18.482], [-8.475, -5.853, 18.47], [-5.988, -1.708, 18.495], [-2.528, -0.245, 18.5], [-10.902, -10.005, 18.496], [-5.001, -4.408, 18.467], [-1.562, -3.052, 18.508], [-5.254, -9.266, 19.893], [-9.683, -7.914, 19.87], [-6.251, -6.503, 19.881], [-3.773, -2.343, 19.918], [-0.344, -0.982, 19.915], [-8.677, -10.696, 19.893], [-2.814, -5.104, 19.906], [-7.223, -3.766, 19.898], [-7.479, -8.609, 21.264], [-4.027, -7.177, 21.284], [-8.464, -5.812, 21.283], [-5.982, -1.681, 21.317], [-2.55, -0.289, 21.33], [-10.872, -9.994, 21.288], [-5.011, -4.414, 21.31], [-1.584, -3.033, 21.33], [-5.271, -9.29, 22.684], [-9.653, -7.884, 22.716], [-6.256, -6.52, 22.726], [-3.776, -2.348, 22.86], [-8.198, -0.975, 22.8], [-8.662, -10.717, 22.786], [-2.801, -5.07, 22.774], [-7.226, -3.737, 22.778]]}, "structure_relaxed_in_r2scan": {"lattice_angstrom": [[-7.841, 0.0, 0.0], [-3.921, -11.089, 0.0], [4.124, 4.083, 39.152]], "species": ["Ta", "Ta", "Ta", "Ta", "Ta", "Ta", "Ta", "Ta", "Si", "Ge", "Pd", "Pd", "Pd", "Pd", "Pd", "Pd", "Si", "Si", "Si", "Pd", "Pd", "Pd", "Pd", "Si", "Ge", "Pd", "Pd", "Pd", "Pd", "Si", "Pd", "Ge", "Si", "Ge", "Ge", "Ge", "Pd", "Si", "Si", "Ge", "Si", "Si", "Ge", "Ge", "Ge", "Si", "Si", "Si", "Si", "Ge", "Ge", "Ge", "Ge", "Si", "Si", "Si", "Si", "Ge", "Ge", "Ge", "Ge", "Si", "Si", "Si", "Si", "Ge", "Ge", "Ge", "Ge", "Si", "Si", "Si", "Si", "Ge", "Ge", "Ge", "Ge", "Si", "Si", "Si", "Si", "Ge", "Ge", "Ge", "Ge", "Si", "Si", "Si", "Si", "Ge", "Ge", "Ge", "Ge", "Si", "Si", "Si", "Si", "Ge", "Ge", "Ge", "Ge", "Si", "Ge", "Si", "Ge", "Ge", "Si", "Si", "Ge", "Si", "Ge", "Ge", "Si", "Ge", "Si", "Ge", "Si", "Ge", "Ge", "Ge", "Si", "Si", "Si", "Si", "Pd", "Pd", "Pd", "Pd", "Pd", "Pd", "Pd", "Pd", "Pd", "Pd", "Pd", "Pd", "Pd", "Pd", "Pd", "Pd", "Ta", "Ta", "Ta", "Ta", "Ta", "Ta", "Ta", "Ta", "Pd", "Pd", "Pd", "Pd", "Pd", "Pd", "Pd", "Pd", "Pd", "Pd", "Pd", "Pd", "Pd", "Pd", "Pd", "Pd", "Ta", "Ta", "Ta", "Ta", "Ta", "Ta", "Ta", "Ta", "Pd", "Pd", "Pd", "Pd", "Pd", "Pd", "Pd", "Pd", "Pd", "Pd", "Pd", "Pd", "Pd", "Pd", "Pd", "Pd"], "cartesian_positions_angstrom": [[-4.801, -9.874, -14.99], [-3.246, -2.914, -15.083], [-4.235, -0.267, -15.064], [-7.641, -1.692, -15.046], [-2.338, -5.763, -15.023], [-9.137, -8.592, -14.96], [-5.68, -6.989, -14.932], [-6.606, -4.336, -14.842], [-5.404, -2.295, -13.704], [-7.314, -9.838, -13.223], [-1.856, -0.967, -13.498], [-3.55, -7.858, -13.548], [-10.403, -10.701, -13.542], [-9.053, -3.79, -13.461], [-7.926, -6.405, -13.465], [-4.07, -4.486, -13.073], [-4.547, -10.051, -12.329], [-5.942, -5.639, -12.276], [-2.191, -5.955, -12.334], [-6.027, -8.1, -12.162], [-9.178, -8.495, -12.118], [-7.276, -1.997, -12.145], [-4.374, -0.923, -12.056], [-7.762, -4.306, -11.375], [-2.048, -1.494, -11.061], [-4.076, -6.483, -10.953], [-5.563, -3.578, -10.489], [-2.289, -3.931, -10.739], [-8.644, -6.363, -10.345], [-6.016, -1.18, -10.22], [-0.239, 0.042, -10.176], [-7.564, -8.669, -10.26], [-4.937, -8.67, -10.038], [-10.341, -9.012, -9.938], [-3.824, -0.022, -9.706], [-3.906, -4.78, -9.069], [-7.854, -4.104, -8.878], [-2.095, -3.166, -8.145], [-5.766, -2.91, -8.078], [-7.851, -1.461, -8.116], [-5.814, -8.162, -7.825], [-9.796, -8.163, -7.732], [-3.892, -6.763, -7.566], [-7.823, -6.765, -7.944], [-3.806, -1.483, -7.749], [-7.822, -5.518, -5.874], [-3.922, -5.408, -5.682], [-3.877, 0.01, -5.877], [0.019, -0.113, -5.981], [-9.811, -9.735, -5.908], [-5.82, -9.706, -5.942], [-5.893, -4.096, -5.906], [-1.929, -4.128, -5.895], [-5.881, -2.772, -3.921], [-1.96, -2.772, -3.921], [-5.881, -8.317, -3.921], [-9.802, -8.317, -3.921], [-7.841, -6.931, -3.921], [-3.921, -6.931, -3.921], [-3.921, -1.386, -3.921], [-7.841, -1.386, -3.921], [-3.921, 0.0, -1.96], [0.0, 0.0, -1.96], [-3.921, -5.545, -1.96], [-7.841, -5.545, -1.96], [-5.881, -4.158, -1.96], [-1.96, -4.158, -1.96], [-5.881, -9.703, -1.96], [-9.802, -9.703, -1.96], [-5.881, -8.317, 0.0], [-9.802, -8.317, 0.0], [-1.96, -2.772, 0.0], [-5.881, -2.772, 0.0], [-3.921, -1.386, 0.0], [-7.841, -1.386, 0.0], [-3.921, -6.931, 0.0], [-7.841, -6.931, 0.0], [-3.921, -5.545, 1.96], [-7.841, -5.545, 1.96], [0.0, 0.0, 1.96], [-3.921, 0.0, 1.96], [-5.881, -9.703, 1.96], [-9.802, -9.703, 1.96], [-1.96, -4.158, 1.96], [-5.881, -4.158, 1.96], [-1.96, -2.772, 3.921], [-5.881, -2.772, 3.921], [-9.802, -8.317, 3.921], [-5.881, -8.317, 3.921], [-3.921, -6.931, 3.921], [-7.841, -6.931, 3.921], [-7.841, -1.386, 3.921], [-3.921, -1.386, 3.921], [-0.011, -0.02, 5.858], [-3.92, -0.013, 5.904], [-7.846, -5.533, 5.899], [-3.923, -5.533, 5.892], [-1.967, -4.144, 5.911], [-5.872, -4.162, 5.876], [-9.817, -9.736, 5.832], [-5.88, -9.713, 5.868], [-9.878, -8.255, 7.68], [-7.818, -1.457, 7.771], [-5.874, -8.279, 7.782], [-7.874, -6.983, 7.82], [-3.914, -1.407, 7.891], [-5.862, -2.802, 7.85], [-1.955, -2.813, 7.935], [-3.958, -6.847, 7.902], [-7.802, 0.007, 9.625], [-5.816, -9.731, 9.655], [-9.805, -9.571, 9.64], [-7.841, -11.017, 9.814], [-5.96, -4.269, 9.76], [-7.877, -5.732, 9.86], [-1.96, -4.212, 9.953], [-3.925, -5.652, 10.051], [-3.79, -2.207, 11.612], [-6.309, -6.621, 11.798], [-8.136, -1.18, 11.677], [-9.652, -8.194, 11.683], [-7.089, -3.532, 11.837], [-5.278, -8.938, 11.857], [-8.637, -10.729, 12.039], [-3.794, -6.923, 12.112], [-8.683, -6.029, 12.239], [-1.627, -3.243, 12.251], [-4.98, -4.387, 12.756], [-11.002, -10.057, 12.628], [-2.388, -0.11, 12.706], [-5.945, -1.676, 12.854], [-7.518, -8.655, 12.866], [-6.233, -6.477, 14.251], [-2.664, -5.064, 14.212], [-7.39, -3.889, 14.193], [-3.589, -2.263, 14.212], [-9.872, -7.97, 14.213], [-5.103, -9.07, 14.273], [-8.25, -1.071, 14.284], [-8.713, -10.726, 14.355], [-4.974, -4.336, 15.565], [-8.475, -6.005, 15.653], [-5.982, -1.8, 15.665], [-7.47, -8.594, 15.675], [-2.519, -0.105, 15.667], [-4.038, -7.019, 15.696], [-1.568, -3.068, 15.695], [-10.904, -10.076, 15.684], [-9.763, -7.995, 17.026], [-6.235, -6.482, 17.055], [-2.768, -5.054, 17.043], [-8.201, -1.001, 17.032], [-8.708, -10.738, 17.084], [-5.176, -9.157, 17.045], [-7.26, -3.848, 17.003], [-3.718, -2.28, 17.035], [-7.48, -8.611, 18.479], [-3.994, -7.099, 18.52], [-8.5, -5.911, 18.497], [-6.026, -1.756, 18.499], [-2.495, -0.19, 18.506], [-10.916, -10.04, 18.523], [-4.996, -4.394, 18.489], [-1.535, -3.018, 18.529], [-5.243, -9.209, 19.913], [-9.679, -7.942, 19.89], [-6.246, -6.521, 19.908], [-3.769, -2.319, 19.913], [-0.344, -0.969, 19.929], [-8.672, -10.751, 19.903], [-2.808, -5.045, 19.924], [-7.222, -3.82, 19.923], [-7.498, -8.638, 21.28], [-3.992, -7.137, 21.314], [-8.489, -5.846, 21.301], [-6.006, -1.728, 21.307], [-2.54, -0.267, 21.326], [-10.855, -9.994, 21.305], [-5.015, -4.42, 21.329], [-1.556, -3.013, 21.336], [-5.257, -9.277, 22.707], [-9.634, -7.906, 22.778], [-6.294, -6.525, 22.779], [-3.782, -2.348, 22.857], [-8.176, -0.951, 22.785], [-8.666, -10.738, 22.825], [-2.791, -5.038, 22.823], [-7.231, -3.792, 22.824]]}}], "notes_on_the_results": {"notes": ["at hole barriers under 0.13 eV the Fermi level is inside r²SCAN's own valence band, whose holes may hold the barrier up", "in all of its cells the two crystals have mixed, so the interface isn't abrupt: the barrier there is that of the mixed layer found, and not of the contact's own crystal and face, and the interface energy includes the heat of that reaction, as far as this thin cell and short search let it go", "the search could add or remove atoms at the chemical potentials given, as if from a reservoir, and the interface energy includes what that gained; had the two crystals been their only source, with pure elements left over, the same cells would give 0.85 J/m², or less if those elements reacted in turn"]}, "run_times": ["structure search with the learned potential PET-MAD, 3 runs (95 to 188 atoms): 478 to 897 s each on 16 vCPUs (AMD EPYC).", "r²SCAN relaxation in our DFT code, 3 runs (95 to 188 atoms): 76 to 532 s each on 16 vCPUs (AMD EPYC).", "r²SCAN single point in our DFT code (95 atoms): 177 s on 16 vCPUs (AMD EPYC).", "r²SCAN single point in our DFT code (143 atoms): 389 s on 16 vCPUs (Intel Xeon).", "r²SCAN single point in our DFT code (188 atoms): 143 s on 60 vCPUs (Intel Xeon)."]}